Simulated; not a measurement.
{"formula": "K2HgSnPo4", "space_group": "I-42m", "property": "band gap", "method": {"name": "HSE06, without phonons or spin–orbit coupling, but for the values that name the coupling", "program": "dft", "known_error": "In our tests on 27 semiconductors to which it gave under 1 eV, HSE06 missed the measured gap by 0.2 eV on average."}, "notes": ["The change that spin–orbit coupling makes to the gap is from HSE06 made self-consistent with it.", "In our tests on 16 gaps under 4 eV, HSE06 with the coupling was 0.2 eV narrower than measured on average, and it can be 1 eV narrower in an ionic crystal.", "Coordinates of k are in the reciprocal axes of the conventional cell.", "The remaining notes are on the crystal's structure and ground state.", "Nearly all the compounds of Po from which the hull is built are copies of like elements' compounds, so a missing competing phase is likelier than usual."], "caution": "Some of these results are doubtful; see the notes after them.", "values": {"band_gap_eV": 0.45, "gap_type": "indirect", "valence_top_at": "Γ", "conduction_bottom_at": "zone-boundary point k = (1, 0, 0)", "least_direct_gap_eV": 0.79, "least_direct_gap_at": "zone-boundary point k = (1, 0, 0)", "band_gap_with_spin_orbit_eV": 0.0}, "structure": {"cell": {"a": 8.771, "c": 7.45}, "sites": [["K", "4c", 0, 0.5, 0], ["Hg", "2a", 0, 0, 0], ["Sn", "2b", 0, 0, 0.5], ["Po", "8i", 0.1826, 0.1826, 0.2602]], "relaxed_in": "r²SCAN+rVV10", "starting_structure": "a guess, made by putting other elements into another crystal's structure, with its cell estimated from like compounds, by learned potentials and a fit to DFT's volumes"}, "ground_state": {"method": "r²SCAN+rVV10", "program": "dft", "energy_above_hull_meV_per_atom": 0, "band_gap_eV": 0.2, "band_gap_with_spin_orbit_eV": 0.0, "magnetic_order": "none"}, "notes_on_the_results": {"notes": ["With the coupling, any gap is under 0.05 eV.", "The remaining notes are on the crystal's structure and ground state.", "Spin–orbit coupling takes the ground state's density of states at the Fermi level from 0.00 to 0.03 per eV per atom."]}, "run_times": {"this_property": ["HSE06 single point with band energies, 2 runs (8 atoms, 45 k-points): 46 s (bands at 5 k-points) and 82 s (bands at 3 k-points) on 16 vCPUs (Intel Xeon).", "HSE06+SOC single point with band energies (8 atoms, 45 k-points, bands at 1 k-point): 5.2 min on 32 vCPUs (Intel Xeon).", "Together these used 3.3 vCPU-hours."]}}